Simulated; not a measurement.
{"formula": "K3Nd(PO4)2", "space_group": "P2_1/m", "property": "infrared spectrum", "method": {"name": "r²SCAN, from the harmonic vibrations at Γ and the Born charges", "program": "our DFT code", "known_error": "In our tests of r²SCAN on 200 measured infrared and Raman lines of 41 crystals, half of the frequencies were within 1.6% and nine in ten within 7%, soft ones worst, but no intensity was compared with a measurement; none of those tests used our PAW files with 4f in the core."}, "notes": ["By symmetry, the optical modes are 26Ag + 16Bg, seen in Raman spectra alone; and 15Au + 24Bu, seen in infrared spectra alone.", "Only a few kinds of bond are examined in naming a mode's motion, so it may also stretch others.", "The lines are at their harmonic, transverse frequencies, and a negative one is imaginary. Stability away from Γ wasn't calculated. Intensities are areas, averaged over directions and for a mole of the formula as it's written. A relative one has the largest as 100, and is null where symmetry forbids the line. Brackets give the direction of the field that is absorbed. Only the main shares of the kinetic energy are given.", "The remaining notes are on the crystal's structure and ground state.", "Nd is calculated as trivalent, with its 4f electrons held in the core, so their moment and levels are left out. Its PAW file is pslibrary's, regenerated with an added f projector that was set by agreement with VASP.", "The gap in r²SCAN is usually too narrow, but the 4f levels that are left out, above all Pr's and Tb's, can really lie inside a wide gap, and make the real one narrower still."], "caution": "Some of these results are doubtful; see the notes after them.", "structure": {"cell": {"a": 7.439, "b": 5.649, "c": 9.551, "beta": 90.77}, "sites": [["K", "2e", 0.008, 0.25, 0.1898], ["K", "2e", 0.3001, 0.25, 0.9173], ["K", "2e", 0.863, 0.25, 0.5942], ["Nd", "2e", 0.5069, 0.25, 0.2926], ["P", "2e", 0.3033, 0.25, 0.5745], ["P", "2e", 0.7359, 0.25, 0.9141], ["O", "2e", 0.2166, 0.25, 0.4261], ["O", "2e", 0.509, 0.25, 0.5547], ["O", "2e", 0.6789, 0.25, 0.0693], ["O", "2e", 0.9398, 0.25, 0.9002], ["O", "4f", 0.2459, 0.0266, 0.6555], ["O", "4f", 0.3434, 0.5274, 0.159]], "relaxed_in": "r²SCAN", "starting_structure": "a calculated one from the Materials Project"}, "values": {"infrared_active_lines": 39, "strongest_line_cm-1": null, "as_calculated_for_the_unstable_structure": {"strongest_line_cm-1": 1006, "its_intensity_km_per_mol": 1931, "total_intensity_km_per_mol": 8265, "highest_polar_longitudinal_frequency_cm-1": 1124, "lines": [{"frequency_cm-1": -57, "symmetry": "Au (∥ b)", "relative_intensity": 3, "raman_active": false, "kinetic_energy": "O 73%"}, {"frequency_cm-1": 72, "symmetry": "Ag", "relative_intensity": null, "raman_active": true, "kinetic_energy": "O 40%, Nd 31%, K 22%"}, {"frequency_cm-1": 78, "symmetry": "Bg", "relative_intensity": null, "raman_active": true, "kinetic_energy": "Nd 76%, O 16%"}, {"frequency_cm-1": 88, "symmetry": "Bg", "relative_intensity": null, "raman_active": true, "kinetic_energy": "K 59%, O 38%"}, {"frequency_cm-1": 97, "symmetry": "Bg", "relative_intensity": null, "raman_active": true, "kinetic_energy": "K 54%, O 42%"}, {"frequency_cm-1": 97, "symmetry": "Au (∥ b)", "relative_intensity": 3, "raman_active": false, "kinetic_energy": "K 82%"}, {"frequency_cm-1": 99, "symmetry": "Bu (⊥ b)", "relative_intensity": 0, "raman_active": false, "kinetic_energy": "K 67%, O 18%"}, {"frequency_cm-1": 104, "symmetry": "Au (∥ b)", "relative_intensity": 0, "raman_active": false, "kinetic_energy": "O 99%", "motion": "turns PO₄ groups"}, {"frequency_cm-1": 109, "symmetry": "Ag", "relative_intensity": null, "raman_active": true, "kinetic_energy": "K 63%, Nd 25%"}, {"frequency_cm-1": 111, "symmetry": "Ag", "relative_intensity": null, "raman_active": true, "kinetic_energy": "K 89%"}, {"frequency_cm-1": 115, "symmetry": "Au (∥ b)", "relative_intensity": 1, "raman_active": false, "kinetic_energy": "K 84%"}, {"frequency_cm-1": 116, "symmetry": "Bu (⊥ b)", "relative_intensity": 1, "raman_active": false, "kinetic_energy": "K 78%, Nd 17%"}, {"frequency_cm-1": 122, "symmetry": "Bg", "relative_intensity": null, "raman_active": true, "kinetic_energy": "K 73%, O 22%"}, {"frequency_cm-1": 122, "symmetry": "Ag", "relative_intensity": null, "raman_active": true, "kinetic_energy": "K 51%, O 20%, Nd 17%"}, {"frequency_cm-1": 129, "symmetry": "Bu (⊥ b)", "relative_intensity": 0, "raman_active": false, "kinetic_energy": "K 86%"}, {"frequency_cm-1": 134, "symmetry": "Ag", "relative_intensity": null, "raman_active": true, "kinetic_energy": "K 68%, Nd 23%"}, {"frequency_cm-1": 137, "symmetry": "Ag", "relative_intensity": null, "raman_active": true, "kinetic_energy": "K 77%, Nd 15%"}, {"frequency_cm-1": 142, "symmetry": "Bu (⊥ b)", "relative_intensity": 3, "raman_active": false, "kinetic_energy": "K 80%"}, {"frequency_cm-1": 144, "symmetry": "Bg", "relative_intensity": null, "raman_active": true, "kinetic_energy": "O 62%, K 34%", "motion": "turns PO₄ groups"}, {"frequency_cm-1": 148, "symmetry": "Au (∥ b)", "relative_intensity": 0, "raman_active": false, "kinetic_energy": "K 52%, O 26%, Nd 15%"}, {"frequency_cm-1": 152, "symmetry": "Bu (⊥ b)", "relative_intensity": 8, "raman_active": false, "kinetic_energy": "K 39%, O 33%, Nd 18%"}, {"frequency_cm-1": 153, "symmetry": "Ag", "relative_intensity": null, "raman_active": true, "kinetic_energy": "O 46%, K 38%, Nd 15%"}, {"frequency_cm-1": 159, "symmetry": "Bg", "relative_intensity": null, "raman_active": true, "kinetic_energy": "O 86%", "motion": "turns PO₄ groups"}, {"frequency_cm-1": 160, "symmetry": "Ag", "relative_intensity": null, "raman_active": true, "kinetic_energy": "K 60%, O 28%"}, {"frequency_cm-1": 165, "symmetry": "Bg", "relative_intensity": null, "raman_active": true, "kinetic_energy": "O 54%, K 39%"}, {"frequency_cm-1": 169, "symmetry": "Bu (⊥ b)", "relative_intensity": 4, "raman_active": false, "kinetic_energy": "K 72%, O 24%"}, {"frequency_cm-1": 172, "symmetry": "Au (∥ b)", "relative_intensity": 0, "raman_active": false, "kinetic_energy": "O 69%, K 25%", "motion": "turns PO₄ groups"}, {"frequency_cm-1": 178, "symmetry": "Au (∥ b)", "relative_intensity": 10, "raman_active": false, "kinetic_energy": "O 69%, K 20%"}, {"frequency_cm-1": 178, "symmetry": "Ag", "relative_intensity": null, "raman_active": true, "kinetic_energy": "K 53%, O 30%"}, {"frequency_cm-1": 181, "symmetry": "Ag", "relative_intensity": null, "raman_active": true, "kinetic_energy": "O 57%, K 24%, P 17%", "motion": "shifts PO₄ groups"}, {"frequency_cm-1": 181, "symmetry": "Bu (⊥ b)", "relative_intensity": 6, "raman_active": false, "kinetic_energy": "O 50%, K 43%"}, {"frequency_cm-1": 182, "symmetry": "Bg", "relative_intensity": null, "raman_active": true, "kinetic_energy": "O 70%, P 18%", "motion": "shifts PO₄ groups"}, {"frequency_cm-1": 185, "symmetry": "Bu (⊥ b)", "relative_intensity": 4, "raman_active": false, "kinetic_energy": "K 44%, O 40%"}, {"frequency_cm-1": 203, "symmetry": "Ag", "relative_intensity": null, "raman_active": true, "kinetic_energy": "O 66%"}, {"frequency_cm-1": 206, "symmetry": "Ag", "relative_intensity": null, "raman_active": true, "kinetic_energy": "O 44%, K 28%, P 20%", "motion": "shifts PO₄ groups"}, {"frequency_cm-1": 207, "symmetry": "Bu (⊥ b)", "relative_intensity": 21, "raman_active": false, "kinetic_energy": "O 52%, K 19%, Nd 16%"}, {"frequency_cm-1": 207, "symmetry": "Bg", "relative_intensity": null, "raman_active": true, "kinetic_energy": "O 62%, K 17%"}, {"frequency_cm-1": 209, "symmetry": "Bu (⊥ b)", "relative_intensity": 7, "raman_active": false, "kinetic_energy": "Nd 38%, O 32%, P 18%"}, {"frequency_cm-1": 214, "symmetry": "Au (∥ b)", "relative_intensity": 11, "raman_active": false, "kinetic_energy": "O 81%", "motion": "turns PO₄ groups"}, {"frequency_cm-1": 220, "symmetry": "Bu (⊥ b)", "relative_intensity": 2, "raman_active": false, "kinetic_energy": "O 82%", "motion": "turns PO₄ groups"}, {"frequency_cm-1": 227, "symmetry": "Au (∥ b)", "relative_intensity": 5, "raman_active": false, "kinetic_energy": "O 82%", "motion": "turns PO₄ groups"}, {"frequency_cm-1": 229, "symmetry": "Ag", "relative_intensity": null, "raman_active": true, "kinetic_energy": "O 62%, P 26%", "motion": "shifts PO₄ groups"}, {"frequency_cm-1": 236, "symmetry": "Bg", "relative_intensity": null, "raman_active": true, "kinetic_energy": "O 89%", "motion": "turns PO₄ groups"}, {"frequency_cm-1": 238, "symmetry": "Bu (⊥ b)", "relative_intensity": 5, "raman_active": false, "kinetic_energy": "O 62%, P 27%", "motion": "shifts PO₄ groups"}, {"frequency_cm-1": 241, "symmetry": "Ag", "relative_intensity": null, "raman_active": true, "kinetic_energy": "O 54%, Nd 33%", "motion": "stretches Nd–O"}, {"frequency_cm-1": 388, "symmetry": "Au (∥ b)", "relative_intensity": 0, "raman_active": false, "kinetic_energy": "O 100%", "motion": "bends PO₄ groups"}, {"frequency_cm-1": 404, "symmetry": "Au (∥ b)", "relative_intensity": 1, "raman_active": false, "kinetic_energy": "O 100%", "motion": "bends PO₄ groups"}, {"frequency_cm-1": 405, "symmetry": "Bu (⊥ b)", "relative_intensity": 0, "raman_active": false, "kinetic_energy": "O 99%", "motion": "bends PO₄ groups"}, {"frequency_cm-1": 407, "symmetry": "Ag", "relative_intensity": null, "raman_active": true, "kinetic_energy": "O 99%", "motion": "bends PO₄ groups"}, {"frequency_cm-1": 408, "symmetry": "Bg", "relative_intensity": null, "raman_active": true, "kinetic_energy": "O 100%", "motion": "bends PO₄ groups"}, {"frequency_cm-1": 419, "symmetry": "Bg", "relative_intensity": null, "raman_active": true, "kinetic_energy": "O 100%", "motion": "bends PO₄ groups"}, {"frequency_cm-1": 442, "symmetry": "Ag", "relative_intensity": null, "raman_active": true, "kinetic_energy": "O 99%", "motion": "bends PO₄ groups"}, {"frequency_cm-1": 455, "symmetry": "Bu (⊥ b)", "relative_intensity": 0, "raman_active": false, "kinetic_energy": "O 97%", "motion": "bends PO₄ groups"}, {"frequency_cm-1": 536, "symmetry": "Au (∥ b)", "relative_intensity": 5, "raman_active": false, "kinetic_energy": "O 73%, P 26%", "motion": "bends PO₄ groups"}, {"frequency_cm-1": 540, "symmetry": "Bu (⊥ b)", "relative_intensity": 5, "raman_active": false, "kinetic_energy": "O 73%, P 26%", "motion": "bends PO₄ groups"}, {"frequency_cm-1": 553, "symmetry": "Bg", "relative_intensity": null, "raman_active": true, "kinetic_energy": "O 77%, P 22%", "motion": "bends PO₄ groups"}, {"frequency_cm-1": 554, "symmetry": "Ag", "relative_intensity": null, "raman_active": true, "kinetic_energy": "O 77%, P 23%", "motion": "bends PO₄ groups"}, {"frequency_cm-1": 562, "symmetry": "Bu (⊥ b)", "relative_intensity": 11, "raman_active": false, "kinetic_energy": "O 70%, P 30%", "motion": "bends PO₄ groups"}, {"frequency_cm-1": 564, "symmetry": "Ag", "relative_intensity": null, "raman_active": true, "kinetic_energy": "O 74%, P 26%", "motion": "bends PO₄ groups"}, {"frequency_cm-1": 570, "symmetry": "Ag", "relative_intensity": null, "raman_active": true, "kinetic_energy": "O 77%, P 22%", "motion": "bends PO₄ groups"}, {"frequency_cm-1": 576, "symmetry": "Bu (⊥ b)", "relative_intensity": 2, "raman_active": false, "kinetic_energy": "O 82%, P 18%", "motion": "bends PO₄ groups"}, {"frequency_cm-1": 577, "symmetry": "Au (∥ b)", "relative_intensity": 3, "raman_active": false, "kinetic_energy": "O 66%, P 33%", "motion": "bends PO₄ groups"}, {"frequency_cm-1": 582, "symmetry": "Bg", "relative_intensity": null, "raman_active": true, "kinetic_energy": "O 69%, P 30%", "motion": "bends PO₄ groups"}, {"frequency_cm-1": 590, "symmetry": "Bu (⊥ b)", "relative_intensity": 10, "raman_active": false, "kinetic_energy": "O 77%, P 22%", "motion": "bends PO₄ groups"}, {"frequency_cm-1": 605, "symmetry": "Ag", "relative_intensity": null, "raman_active": true, "kinetic_energy": "O 82%, P 18%", "motion": "bends PO₄ groups"}, {"frequency_cm-1": 931, "symmetry": "Bu (⊥ b)", "relative_intensity": 0, "raman_active": false, "kinetic_energy": "O 99%", "motion": "stretches P–O symmetrically"}, {"frequency_cm-1": 932, "symmetry": "Ag", "relative_intensity": null, "raman_active": true, "kinetic_energy": "O 100%", "motion": "stretches P–O symmetrically"}, {"frequency_cm-1": 961, "symmetry": "Bu (⊥ b)", "relative_intensity": 4, "raman_active": false, "kinetic_energy": "O 98%", "motion": "stretches P–O symmetrically"}, {"frequency_cm-1": 967, "symmetry": "Ag", "relative_intensity": null, "raman_active": true, "kinetic_energy": "O 92%", "motion": "stretches P–O"}, {"frequency_cm-1": 975, "symmetry": "Au (∥ b)", "relative_intensity": 72, "raman_active": false, "kinetic_energy": "O 59%, P 41%", "motion": "stretches P–O antisymmetrically"}, {"frequency_cm-1": 976, "symmetry": "Bg", "relative_intensity": null, "raman_active": true, "kinetic_energy": "O 59%, P 41%", "motion": "stretches P–O antisymmetrically"}, {"frequency_cm-1": 990, "symmetry": "Ag", "relative_intensity": null, "raman_active": true, "kinetic_energy": "O 64%, P 36%", "motion": "stretches P–O antisymmetrically"}, {"frequency_cm-1": 1006, "symmetry": "Bu (⊥ b)", "relative_intensity": 100, "raman_active": false, "kinetic_energy": "O 58%, P 42%", "motion": "stretches P–O antisymmetrically"}, {"frequency_cm-1": 1015, "symmetry": "Au (∥ b)", "relative_intensity": 43, "raman_active": false, "kinetic_energy": "O 55%, P 45%", "motion": "stretches P–O antisymmetrically"}, {"frequency_cm-1": 1015, "symmetry": "Bg", "relative_intensity": null, "raman_active": true, "kinetic_energy": "O 55%, P 45%", "motion": "stretches P–O antisymmetrically"}, {"frequency_cm-1": 1019, "symmetry": "Ag", "relative_intensity": null, "raman_active": true, "kinetic_energy": "O 56%, P 44%", "motion": "stretches P–O antisymmetrically"}, {"frequency_cm-1": 1029, "symmetry": "Bu (⊥ b)", "relative_intensity": 38, "raman_active": false, "kinetic_energy": "O 58%, P 42%", "motion": "stretches P–O antisymmetrically"}, {"frequency_cm-1": 1046, "symmetry": "Ag", "relative_intensity": null, "raman_active": true, "kinetic_energy": "O 55%, P 45%", "motion": "stretches P–O antisymmetrically"}, {"frequency_cm-1": 1073, "symmetry": "Bu (⊥ b)", "relative_intensity": 37, "raman_active": false, "kinetic_energy": "O 58%, P 42%", "motion": "stretches P–O antisymmetrically"}, {"frequency_cm-1": 1100, "symmetry": "Bu (⊥ b)", "relative_intensity": 0, "raman_active": false, "kinetic_energy": "O 58%, P 42%", "motion": "stretches P–O antisymmetrically"}, {"frequency_cm-1": 1102, "symmetry": "Ag", "relative_intensity": null, "raman_active": true, "kinetic_energy": "O 56%, P 44%", "motion": "stretches P–O antisymmetrically"}]}}, "ground_state": {"method": "r²SCAN", "program": "our DFT code", "energy_above_hull_meV_per_atom": 0, "magnetic_order_without_4f_moments": "none"}, "notes_on_the_results": {"notes": ["No line or strength counts as a value, since the structure is unstable.", "The Born charges, as means over directions and each element's atoms, are 1.21 for K, 4.00 for Nd, 3.35 for P and −1.79 for O. A line's dipole needn't follow from the mean Born charges, since their principal values run from 2.51 to 3.72 for P and from −3.35 to −1.20 for O.", "An imaginary frequency means that in r²SCAN the crystal would distort along that vibration. Moving the atoms along the vibration at 57i cm⁻¹ would lower the space group to P2_1."]}, "run_times": {"this_property": ["Our DFT code, r²SCAN DFPT Γ-point phonons, permittivity and Born charges with their ground state (28 atoms, 24 k-points): 12 min on 16 vCPUs (AMD EPYC)."]}}